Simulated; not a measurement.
{"formula": "CaGaSn", "space_group": "P6_3/mmc", "property": "optical response and colour of a metal", "method": {"name": "r²SCAN", "program": "dft", "known_error": "In our tests on 21 metals, its reflectance near 633 nm missed the measured one by 4 percentage points in the median, but by 19 to 28 in copper, TiN and AuAl₂, and in an earlier test by 38 in VN."}, "notes": ["The spectrum is that of independent particles, without local fields or spin–orbit coupling. The free electrons' damping isn't calculated, but taken as 0.1 eV. The transitions between bands are smeared by 0.1 eV, and their lifetimes, which would smooth peaks and dips, are left out.", "A reflectance is a flat surface's at normal incidence, and the colour is that of its mirror reflection in daylight. They and ε are means over polarisations. The film is free-standing and has that mean ε, and the sunlight is AM1.5G. The sphere is far smaller than the wavelength, and a value for a range is a mean over photon energy.", "The lowest plasmon is taken as the first energy at which ε₁ rises through zero with an ε₂ under 2, or under 5 if that zero is sharp. The strongest peak of energy loss can lie far higher. Over 8 eV ε₁ often grazes zero, so the plasmon can be many eV wide, and another zero could have counted. Its energy hasn't been tested against measurement."], "structure": {"cell": {"a": 4.468, "c": 17.753}, "sites": [["Ca", "2a", 0, 0, 0], ["Ca", "2b", 0, 0, 0.25], ["Ga", "4f", "1/3", "2/3", 0.1665], ["Sn", "4f", "1/3", "2/3", 0.6146]], "relaxed_in": "r²SCAN", "starting_structure": "a calculated one from the Materials Project"}, "values": {"unscreened_plasma_energy_of_free_electrons_eV": 1.7, "least_unscreened_plasma_energy_over_polarisations_eV": 1.59, "polarisation_of_plasmon_and_onset": "along c", "lowest_plasmon_eV": 12.65, "interband_onset_eV": null, "reflectance_percent": {"450 nm": 58, "550 nm": 58, "633 nm": 58, "650 nm": 59}, "permittivity_at_633_nm": {"ε1": 14, "ε2": 30}, "interband_ε2": {"0.5 eV": 1.8, "0.75 eV": 3.6, "1 eV": 6.3, "1.25 eV": 10, "1.5 eV": 19, "2 eV": 30, "3 eV": 22, "5 eV": 6.9}, "colour_CIELAB": {"L*": 81, "a*": 1, "b*": 0, "C*": 1}, "sunlight_absorbed_by_an_opaque_piece_percent": 47, "daylight_through_a_10_nm_film_percent": 14, "width_of_hyperbolic_range_eV": 0.0, "absorption_of_a_small_sphere_in_water_um2_per_um3": {"400 to 700 nm": 10, "700 to 1350 nm": 1.5}, "mean_interband_ε2_from_800_to_2500_nm": 7.9}, "ground_state": {"method": "r²SCAN", "program": "dft", "energy_above_hull_meV_per_atom": 0, "magnetic_order": "none"}, "notes_on_the_results": {"notes": ["The free electrons' plasma energy is 1.70 eV (1.6 across c and 1.9 along c). The plasmon is given for light polarised along c, where the crystal conducts best. That polarisation's ε₁ first rises through zero at 0.41 eV, but with an ε₂ of 7.8 that is too damped to count as a plasmon. The lowest zero that is sharp, or has little loss, is the plasmon at 12.65 eV.", "Up to 8 eV, the mean ε₂ of the transitions between bands has a local peak of 33 at 1.8 eV. For light polarised along c, the ε₂ of the transitions between bands is already over 1 at 0.3 eV, the lowest energy that is looked at, so no onset is given. A clear window, in which it stays under 1 just above the plasmon, is looked for only where the plasmon lies under 5 eV.", "At 633 nm, by axis, ε is 24 + 30i across c and −6.0 + 31i along c. Depending on the polarisation, it reflects 56% across c and 64% along c, a contrast of 8 points.", "The absorption of a small sphere of it in water has no strong, clear peak between 0.5 and 5 eV, but rises to 74 μm² per μm³ by 5 eV. The sphere's plasmon needs ε₁ near −3.5 and a small ε₂.", "From 1.85 eV to 2.71 eV, ε₁ is negative for one polarisation and positive for another, and that is the widest of several such stretches. But to count as hyperbolic it has to be larger in size than ε₂ in both, and no such range is 0.05 eV wide. Within that stretch it comes nearest at 2.08 eV, where ε is 20 + 33i across c and −5.4 + 24i along c."]}, "run_times": {"this_property": ["r²SCAN single point with independent-particle optics (12 atoms, 300 k-points, 105 empty bands): 34 min on 4 vCPUs (AMD EPYC)."]}}